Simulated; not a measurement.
{"formula": "AgCu2TaS4", "space_group": "I-42m", "property": "Bader charges", "method": {"name": "r²SCAN, with Bader's analysis of the density", "program": "our DFT code", "known_error": "In our tests on over 100 crystals, our DFT code's and VASP's mean charges of an element differed by 0.01 e in the median, and by about 0.3 e at most, in perchlorates, where our DFT code's match a calculation with all the electrons."}, "notes": ["A Bader charge is not an oxidation state: in a salt it's usually smaller, and in an alloy it also counts how the atoms share the space.", "Our own script averages the atoms' charges, and gives any maximum of the density on a bond between two like atoms of a non-metal or metalloid to those atoms.", "The values leave out spin–orbit coupling.", "The remaining notes are on the crystal's structure and ground state.", "r²SCAN puts Cu's and Ag's filled d levels too high, so such a compound's gap is typically 0.6 to 1.1 eV too narrow, and can close."], "structure": {"cell": {"a": 5.538, "c": 10.499}, "sites": [["Ag", "2a", 0, 0, 0], ["Cu", "4d", 0, 0.5, 0.25], ["Ta", "2b", 0, 0, 0.5], ["S", "8i", 0.2318, 0.2318, 0.3657]], "relaxed_in": "r²SCAN", "starting_structure": "a calculated one from the Alexandria database"}, "values": {"mean_charges_e": {"Ag": 0.47, "Cu": 0.59, "Ta": 2.03, "S": -0.92}, "mean_basin_volumes_Å3": {"Ag": 20.6, "Cu": 13.7, "Ta": 15.0, "S": 24.5}}, "ground_state": {"method": "r²SCAN", "program": "our DFT code", "energy_above_hull_meV_per_atom": 48, "magnetic_order": "none"}, "run_times": {"this_property": ["Our DFT code, r²SCAN single point with Bader charges (8 atoms, 245 k-points): 21 s on 4 vCPUs (Intel Xeon)."]}}